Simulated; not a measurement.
{"guest": "Ag", "face": "RhAl(110)", "about": "Ag in place of Al, from the face inwards. That bears on whether it gathers at the face of a growing film of RhAl, or is buried in it. The face was cut from the crystal with a = 2.99 Å, with Al and Rh outermost.", "method": "Plane-wave PAW DFT in VASP 6.6.1, with its usual datasets at 450 eV. rev-vdW-DF2 made the structures, from the proposals of the learned potential PET-MAD. RPBE, BEEF-vdW and r²SCAN+rVV10 are single points on those, with all lengths scaled to each one's own lattice. The face is an ideal one, in a small cell with no other defect, and energies are electronic unless they say otherwise. The slab is Al36Rh36, 10.7 Å thick with its lowest 24 atoms held, in a cell of 0.76 nm² by 24.1 Å. Its k-mesh is 3×3 for structures and 4×4 shifted for energies, which are extrapolated from a Gaussian smearing of 0.2 eV, and have a dipole correction. The slab's runs have no spin, and each state was tested for a magnet from one start in rev-vdW-DF2. Against rev-vdW-DF2's, lengths are +1.1% in RPBE, +0.7% in BEEF-vdW, -0.5% in r²SCAN+rVV10. The guest is counted from solid Ag, and the atom that it replaces from solid Al, which needn't be in equilibrium with this compound.", "search": "One Al atom was replaced in each of 3 of its planes. At each site, PET-MAD relaxed 32 starts up to 1.5 Å off the site, and DFT the lowest one or two that stayed within 2.4 Å of it and left the other atoms on theirs. Any structure in which whole planes of the film had slid was set aside, even if lower, since these values are for the unfaulted film. The guest may be lower between the atoms, on top of the face, or where a neighbour has filled the site, none of which is sought here, and nor is any barrier.", "known_errors": ["Our check against measurements, mostly quoted ones, had only lone atoms in pure metals, with no halogen and only two on a lattice site. It added the interstitials' zero-point energies. For the deepest H's energy against the enthalpy of solution in the bulk, in 14 cases (H), rev-vdW-DF2 was off by a mean 0.11 eV (24% of their mean size), and by 21% in the changes between them, which met our mark. The first figure is 42% in RPBE, 52% in BEEF-vdW and 23% in r²SCAN+rVV10. For the face's state against the deepest, beside the enthalpy of segregation, in 15 cases (C, S, Si and H), rev-vdW-DF2 was off by a mean 0.29 eV (23% of their mean size), and by 56% in the changes between them, which missed our mark. The first figure is 25% in RPBE, 25% in BEEF-vdW and 30% in r²SCAN+rVV10. Those on a lattice site were off by 0.70 eV (50%) and 0.75 eV (79%), against measurements that we had marked beforehand as weak.", "In random samples, the differences between a case's states and tops moved by a mean 0.01 eV (1% of their mean size) and at most 0.10 eV, in 174 cases, with two more k-points each way in rev-vdW-DF2. Lone atoms' formation energies then moved by a mean 0.01 eV (1% of their mean size) and at most 0.14 eV, in 171 cases. The Bader charges' grid wasn't tested.", "Our DFT code, a second code with its own datasets, differed on the energies between states and tops by a mean 0.02 eV (1% of their mean size) and at most 0.14 eV, in 122 cases, and in r²SCAN+rVV10 by a mean 0.02 eV (1% of their mean size) and at most 0.15 eV, in 122 cases. It didn't repeat the formation energies.", "On lattice sites, a larger slab moved those differences in rev-vdW-DF2 by a mean 0.11 eV (13% of their mean size) and at most 0.53 eV, in 18 cases, and the formation energies by a mean 0.09 eV (5% of their mean size) and at most 0.59 eV, in 20 cases.", "Between the atoms, a larger slab moved those differences in rev-vdW-DF2 by a mean 0.08 eV (4% of their mean size) and at most 0.37 eV, in 9 cases, and the formation energies by a mean 0.05 eV (4% of their mean size) and at most 0.20 eV, in 9 cases.", "With three times the starts, on the same potential, 1 of 119 states and 1 of 15 tops were new or over 0.05 eV lower."], "sites": [{"site_under_the_outermost_atoms_Å": 0.0, "the_guest_lies": "in the site", "formation_energy_eV": {"rev-vdW-DF2": 1.9, "RPBE": 1.71, "BEEF-vdW": 1.71, "r²SCAN+rVV10": 2.07, "range": "0.36 eV, 19% of their mean size", "signs": "agree"}, "energy_over_that_at_4.3_Å_eV": {"rev-vdW-DF2": -0.86, "RPBE": -1.03, "BEEF-vdW": -1.05, "r²SCAN+rVV10": -0.95, "range": "0.19 eV, 20% of their mean size", "signs": "agree"}, "in_rev-vdW-DF2": {"move_off_the_site_Å": 0.33, "height_over_the_clean_face's_outermost_atoms_Å": 0.33, "nearest_neighbours_Å": {"Rh": [2.73, 2.73, 2.74, 2.74, 2.97, 2.97], "Al": [2.95, 2.95, 3.27, 3.27]}, "bader_charge_e": -0.1, "largest_move_of_a_film_atom_Å": 0.1, "it_and_its_neighbours_Å": "Ag 0.00 0.00 0.33; Rh -2.59 0.70 -0.21; Rh 2.59 -0.70 -0.21; Rh -1.57 -2.17 -0.21; Rh 1.57 2.17 -0.21; Al -0.98 2.76 -0.02; Al 0.98 -2.76 -0.02; Rh -0.50 1.40 -2.23; Rh 0.50 -1.40 -2.23; Al 1.98 0.70 -2.17; Al -1.98 -0.70 -2.17"}}, {"site_under_the_outermost_atoms_Å": 2.2, "the_guest_lies": "in the site", "formation_energy_eV": {"rev-vdW-DF2": 2.99, "RPBE": 2.96, "BEEF-vdW": 2.98, "r²SCAN+rVV10": 3.28, "range": "0.32 eV, 10% of their mean size", "signs": "agree"}, "energy_over_that_at_4.3_Å_eV": {"rev-vdW-DF2": 0.23, "RPBE": 0.22, "BEEF-vdW": 0.22, "r²SCAN+rVV10": 0.25, "range": "0.03 eV, 13% of their mean size", "signs": "agree"}, "in_rev-vdW-DF2": {"move_off_the_site_Å": 0.01, "height_over_the_clean_face's_outermost_atoms_Å": -2.19, "nearest_neighbours_Å": {"Rh": [2.63, 2.63, 2.66, 2.66, 2.66, 2.66, 2.68, 2.68], "Al": [2.95, 2.95, 2.97, 2.97, 2.99, 2.99]}, "bader_charge_e": -0.12, "largest_move_of_a_film_atom_Å": 0.13, "it_and_its_neighbours_Å": "Ag 0.00 0.00 -2.19; Rh 0.52 -1.49 -0.09; Rh -0.52 1.49 -0.09; Rh -2.56 0.74 -2.23; Rh 2.56 -0.74 -2.23; Rh -1.53 -2.18 -2.23; Rh 1.53 2.18 -2.23; Rh -0.51 1.45 -4.39; Rh 0.51 -1.45 -4.39; Al -1.97 -0.69 -4.28; Al 1.97 0.69 -4.28; Al 0.99 -2.80 -2.17; Al -0.99 2.80 -2.17; Al 1.96 0.69 -0.04; Al -1.96 -0.69 -0.04"}}, {"site_under_the_outermost_atoms_Å": 4.3, "the_guest_lies": "in the site", "formation_energy_eV": {"rev-vdW-DF2": 2.76, "RPBE": 2.75, "BEEF-vdW": 2.76, "r²SCAN+rVV10": 3.02, "range": "0.27 eV, 10% of their mean size", "signs": "agree"}, "in_rev-vdW-DF2": {"move_off_the_site_Å": 0.01, "height_over_the_clean_face's_outermost_atoms_Å": -4.3, "nearest_neighbours_Å": {"Rh": [2.66, 2.66, 2.67, 2.67, 2.67, 2.67, 2.68, 2.68], "Al": [2.95, 2.96, 2.96, 2.96, 2.98, 2.98]}, "bader_charge_e": -0.15, "largest_move_of_a_film_atom_Å": 0.13, "it_and_its_neighbours_Å": "Ag 0.00 0.00 -4.30; Rh 0.52 -1.46 -2.14; Rh -0.52 1.46 -2.14; Rh -2.57 0.73 -4.31; Rh 2.57 -0.73 -4.31; Rh -1.54 -2.18 -4.31; Rh 1.55 2.18 -4.31; Rh -0.51 1.45 -6.49; Rh 0.51 -1.45 -6.49; Al 0.99 -2.79 -4.29; Al -0.99 2.79 -4.29; Al -1.97 -0.69 -6.40; Al 1.97 0.70 -6.40; Al -1.97 -0.69 -2.18; Al 1.97 0.69 -2.18"}}], "run_times": ["rev-vdW-DF2 single points on a crystal at several volumes in VASP, 3 runs (1 to 2 atoms): 347 to 419 s each on 16 vCPUs (AMD EPYC).", "RPBE single points on a crystal at several volumes in VASP, 3 runs (1 to 2 atoms): 19 to 27 s each on 16 vCPUs (AMD EPYC).", "BEEF-vdW single points on a crystal at several volumes in VASP, 3 runs (1 to 2 atoms): 347 to 414 s each on 16 vCPUs (AMD EPYC).", "r²SCAN+rVV10 single points on a crystal at several volumes in VASP, 3 runs (1 to 2 atoms): 100 to 118 s each on 16 vCPUs (AMD EPYC).", "a search with the learned potential PET-MAD, 4 runs (72 atoms): 39 to 54 s each on 16 vCPUs (AMD EPYC, Intel Xeon).", "rev-vdW-DF2 relaxation of a slab in VASP, with the learned potential PET-MAD choosing the steps, 5 runs (72 atoms): 633 to 1,525 s each on 16 vCPUs (AMD EPYC).", "rev-vdW-DF2 single point on a slab in VASP, with Bader's charges by critic2, 4 runs (72 atoms): 408 to 1,266 s each on 16 vCPUs (AMD EPYC, Intel Xeon).", "RPBE, BEEF-vdW and r²SCAN+rVV10 single points on a slab in VASP, 4 runs (72 atoms): 3,123 to 4,911 s each on 16 vCPUs (AMD EPYC, Intel Xeon).", "rev-vdW-DF2 test for spin in VASP, 4 runs (72 atoms): 3,086 to 9,857 s each on 16 vCPUs (AMD EPYC, Intel Xeon)."]}